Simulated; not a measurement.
{"formula": "BaCa(SeO4)2", "space_group": "R-3", "property": "electric field gradients and quadrupole couplings", "method": {"name": "r²SCAN", "program": "dft", "known_error": "In our tests on 74 crystals, 83 quadrupole couplings of various elements lay typically 10% from the measured ones, and within 25% four times in five, though small ones can be far off."}, "notes": ["The gradients are for atoms at rest. Vzz is the tensor's principal value of largest size. A coupling is the size of eQVzz/h, for the isotope's tabulated quadrupole moment Q (Stone, IAEA, INDC(NDS)-0833, 2021). A site's number counts its element's sites in the structure's order.", "The remaining notes are on the crystal's structure and ground state.", "The gap in r²SCAN is typically 20 to 30% too narrow, by our tests."], "structure": {"cell": {"a": 5.222, "c": 22.931}, "sites": [["Ba", "3a", 0, 0, 0], ["Ca", "3b", 0, 0, 0.5], ["Se", "6c", 0, 0, 0.2502], ["O", "6c", 0, 0, 0.3221], ["O", "18f", 0.0164, 0.3083, 0.7716]], "relaxed_in": "r²SCAN", "starting_structure": "a calculated one from the Alexandria database"}, "values": {"sites": {"Ba": {"Vzz_1e21_V_per_m2": -0.99, "asymmetry": 0.0, "isotope": "137Ba", "quadrupole_coupling_size_MHz": 5.64, "highest_NQR_line_MHz": 2.82}, "Ca": {"Vzz_1e21_V_per_m2": -0.84, "asymmetry": 0.0, "isotope": "43Ca", "quadrupole_coupling_size_MHz": 0.827, "highest_NQR_line_MHz": 0.177}, "Se": {"Vzz_1e21_V_per_m2": -0.88, "asymmetry": 0.0}, "O1": {"Vzz_1e21_V_per_m2": 16.6, "asymmetry": 0.0, "Vzz_axis": "along c (towards a neighbouring Se)", "isotope": "17O", "quadrupole_coupling_size_MHz": 10.3, "highest_NQR_line_MHz": 3.08}, "O2": {"Vzz_1e21_V_per_m2": 16.8, "asymmetry": 0.11, "Vzz_axis": "towards a neighbouring Se", "isotope": "17O", "quadrupole_coupling_size_MHz": 10.4, "highest_NQR_line_MHz": 3.11}}}, "ground_state": {"method": "r²SCAN", "program": "dft", "energy_above_hull_meV_per_atom": 36, "magnetic_order": "none"}, "notes_on_the_results": {"notes": ["By Löwdin's projections, O1's p orbital along the axis of Vzz holds 1.37 electrons, and the two across it 1.78 each on average; O2's p orbital along the axis of Vzz holds 1.37 electrons, and the two across it 1.79 each on average. These counts move charge from anions to cations, so they compare only between sites with like neighbours, and to about 0.03 electron. In our tests such counts followed large changes of a gradient, but not always those of about 10%."]}, "run_times": {"this_property": ["r²SCAN single point with electric field gradients (12 atoms, 196 k-points): 12 s on 4 vCPUs (AMD EPYC).", "r²SCAN single point (12 atoms, 196 k-points): 15 s on 4 vCPUs (AMD EPYC).", "Together these used 1.8 vCPU-minutes."]}}